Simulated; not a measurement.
{"formula": "Ti3Pd2In3", "space_group": "Immm", "property": "magnetic moments under pressure", "method": {"name": "r²SCAN, from cells of slightly less and more volume with the shape and atoms relaxed, at 0 K", "program": "dft", "known_error": "In our tests of r²SCAN on three strongly magnetic metals, the net moment's fall with pressure was within 12% of the measured one in two of them, but three times too small in YFe₂, and in 29 crystals whose d ln m/d ln V was 1 or more, another meta-GGA found no magnetic order in half, and typically differed by a factor of two in the rest."}, "notes": ["The remaining notes are on the crystal's structure and ground state.", "r²SCAN can give a metal moments that are too large, or that the real one lacks, and can choose the wrong order."], "structure": {"cell": {"a": 4.261, "b": 4.322, "c": 15.567}, "sites": [["Ti", "2a", 0, 0, 0], ["Ti", "4j", 0.5, 0, 0.1353], ["Pd", "4i", 0, 0, 0.2478], ["In", "2c", 0.5, 0.5, 0], ["In", "4j", 0.5, 0, 0.3633]], "relaxed_in": "r²SCAN", "starting_structure": "a calculated one from the Alexandria database"}, "values": {"log_moment_slope_with_log_volume": 1.54, "hydrostatic_bulk_modulus_GPa": 115}, "ground_state": {"method": "r²SCAN", "program": "dft", "energy_above_hull_meV_per_atom": 24, "magnetic_order": "antiferromagnetic"}, "notes_on_the_results": {"notes": ["With 2% less and more volume (steps of 0.02 in ln V), and the shape and atoms relaxed, in the same magnetic order, the pressure changes by +2.40 and −2.18 GPa, which is a bulk modulus of 115 GPa. Each 1% of volume changes a by 0.42%, b by 0.43% and c by 0.15%.", "The integral of the spin density's size, which is 0.40 μB per atom, changes by −3.04% when squeezed and by +3.13% when stretched, so d ln m/d ln V is 1.54.", "The remaining notes are on the crystal's structure and ground state.", "The crystal lies 24 meV per atom above another structure of this formula, one from OQMD in space group P-62m."]}, "run_times": {"this_property": ["r²SCAN relaxation in a fixed cell, 9 runs (16 atoms, 360 k-points, spin-polarised): from 35 s to 1.8 min (both of those: 2 steps) on 16 vCPUs, summing to 12 min."]}}